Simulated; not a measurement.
{"formula": "Sc2V3Ge4", "space_group": "P2_1/c", "property": "relaxed structure and formation energy", "method": {"name": "r²SCAN", "program": "dft", "known_error": "On magnetic metals in our tests, it missed measured formation enthalpies by 0.08 eV per atom and volumes by 2% on average. Its competing phases and elements may have used any of our builds. Put on one zero, their energies agreed within 0.13 meV per atom in nine of ten, but about one magnetic run in fifty ended in another state."}, "notes": ["A learned potential took the relaxation's first steps, and DFT finished it. No distortion of lower symmetry was looked for, except any that an order of spins or orbitals brings, so the crystal may be unstable against one.", "The hull is built from a list of measured and predicted phases of these elements, in the same method. Most of those were relaxed by a learned potential and then loosely by DFT, which in a few left the potential's cell as it was.", "In our tests the cohesive energies of 22 transition metals missed by 0.4 eV per atom on average, and a compound carries its elements' errors in proportion.", "The states at the Fermi level are averaged over about 0.1 eV.", "A label such as V1 counts that element's sites, in the structure's order.", "The formation energy is relative to hcp Sc (ferromagnetic in r²SCAN, unlike the real metal; the moments lower that metal by about 40 meV per Sc atom), bcc V and diamond Ge."], "caution": "Some of these results are doubtful; see the notes after them.", "structure": {"cell": {"a": 6.785, "b": 6.791, "c": 6.643, "beta": 109.79}, "sites": [["Sc", "4e", 0.3129, 0.172, 0.4441], ["V", "2a", 0, 0, 0], ["V", "4e", 0.2455, 0.6718, 0.2536], ["Ge", "4e", 0.0063, 0.1341, 0.6353], ["Ge", "4e", 0.4162, 0.54, 0.6468]], "relaxed_in": "r²SCAN", "before_relaxation": {"source": "a calculated one from the Alexandria database", "space_group": "P2_1/c", "cell": {"a": 6.773, "b": 6.768, "c": 6.66, "beta": 109.82}, "sites": [["Sc", "4e", 0.3137, 0.1706, 0.4455], ["V", "2a", 0, 0, 0], ["V", "4e", 0.2456, 0.6723, 0.254], ["Ge", "4e", 0.0084, 0.1344, 0.6377], ["Ge", "4e", 0.4145, 0.5389, 0.6462]]}}, "values": {"formation_energy_eV_per_atom": -0.682, "energy_above_hull_meV_per_atom": 0, "cohesive_energy_eV_per_atom": 4.86, "band_gap_eV": 0.0, "states_at_fermi_level_per_eV_per_atom": 0.36, "unenhanced_sommerfeld_coefficient_mJ_per_K2_per_mol_of_atoms": 0.85, "density_g_per_cm3": 6.15, "volume_Å3_per_atom": 16.0, "magnetic_order": "antiferromagnetic", "kind_of_order_is_decided_in_this_method": true, "net_moment_μB_per_formula_unit": 0.0, "dimensions_of_bonding": 3, "is_polar": false, "nearest_neighbours_Å": {"V–Ge": 2.46, "Sc–Ge": 2.72}, "neighbours": {"Sc": "7 Ge at 2.72 to 2.92 Å, 4 V at 3.17 to 3.24 Å and 3 Sc (1 at 3.34 and 2 at 3.49 Å)", "V1": "6 Ge (2 at 2.60, 2 at 2.64 and 2 at 2.67 Å), 4 V (2 at 2.94 and 2 at 2.95 Å) and 4 Sc (2 at 3.18 and 2 at 3.21 Å)", "V2": "6 Ge at 2.46 to 2.63 Å, 2 V at 2.94 and 2.95 Å and 2 Sc at 3.17 and 3.24 Å", "Ge1": "5 V at 2.46 to 2.64 Å, 1 Ge at 2.54 Å and 3 Sc (1 at 2.72, 1 at 2.79 and 1 at 2.92 Å)", "Ge2": "4 V at 2.50 to 2.67 Å, 1 Ge at 2.63 Å and 4 Sc at 2.72 to 2.88 Å"}, "lowest_mixture_of_other_formulas": [{"formula": "ScGe", "space_group": "Cmcm", "share_of_atoms": 0.413, "formation_energy_eV_per_atom": -0.895, "structure_is_from": "the Materials Project"}, {"formula": "V5Ge3", "space_group": "I4/mcm", "share_of_atoms": 0.381, "formation_energy_eV_per_atom": -0.422, "structure_is_from": "the Materials Project"}, {"formula": "ScV6Ge6", "space_group": "P6/mmm", "share_of_atoms": 0.206, "formation_energy_eV_per_atom": -0.468, "structure_is_by_analogy": true}], "energy_above_that_mixture_meV_per_atom": -55}, "notes_on_the_results": {"notes": ["Another structure of this formula, one from the Materials Project in space group Pnma, lies 2 meV per atom above the crystal, which counts as a tie, and has nearly the same volume.", "Only some starts reach its moments, and DFT often gives such a metal moments that the real one lacks, so this one's may not be real."]}, "run_times": {"relaxation_and_ground_state": ["The learned potential PET-OMat, first guess at the structure, which DFT may not use (18 atoms): 9 s on 4 vCPUs (AMD EPYC).", "r²SCAN single point, 2 runs (18 atoms, 36 k-points, spin-polarised): 3.1 to 3.5 min each on 4 vCPUs (Intel Xeon).", "r²SCAN single point (18 atoms, 126 k-points, spin-polarised, light settings): 48 s on 16 vCPUs (AMD EPYC).", "r²SCAN relaxation, 4 runs: from 26 s (18 atoms, 150 k-points, 4 steps) to 82 s (36 atoms, 72 k-points, spin-polarised, 5 steps) on 16 vCPUs (Intel Xeon), summing to 3.4 min.", "r²SCAN single point, 23 runs: from 9 s (18 atoms, 126 k-points, light settings) to 1.9 min (18 atoms, 126 k-points, spin-polarised, light settings) on 16 vCPUs, summing to 21 min.", "r²SCAN single point with band energies (36 atoms, 160 k-points, bands at 144 k-points, spin-polarised): 1.9 min on 16 vCPUs (AMD EPYC).", "Together these used 7.6 vCPU-hours."]}}